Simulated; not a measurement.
{"formula": "YFe4Si2", "space_group": "Pnnm", "property": "vacancy", "of": {"defect": "Si vacancy", "charge": 0}, "method": {"name": "r²SCAN supercell, relaxed in a fixed cell", "program": "dft", "known_error": "In 25 pure metals the vacancy's energy was 0.3 eV from the measured one on average and up to 1.1 eV off; no alloy or metallic compound was checked, and of magnetic compounds only two oxides, whose O vacancies were 0.3 and 0.9 eV too high."}, "notes": ["It is in a ferromagnetic supercell of 56 atoms that repeats every 10.0 Å.", "In the compound the chemical potential of Si is at most its element's, and wherever it is lower, the vacancy costs less by as much.", "The remaining notes are on the crystal's structure and ground state.", "r²SCAN puts the magnetic metals Cr, Fe and Co too low in energy beside many of their compounds, so one that has been made can seem unstable, most of all where that element is among its competing phases.", "r²SCAN can give a metal moments that are too large, or that the real one lacks, and can choose the wrong order."], "values": {"formation_energy_with_its_atom_put_in_its_element_eV": 3.11, "the_same_with_no_atom_moved_eV": 3.36, "element_as": "Si (space group Fd-3m)", "change_of_net_moment_muB": 0.9}, "structure": {"cell": {"a": 6.528, "b": 7.627, "c": 4.002}, "sites": [["Y", "2a", 0, 0, 0], ["Fe", "4g", 0.1472, 0.3772, 0], ["Fe", "4g", 0.4434, 0.1518, 0], ["Si", "4g", 0.2451, 0.6845, 0]], "relaxed_in": "r²SCAN", "starting_structure": "a calculated one from the Materials Project"}, "ground_state": {"method": "r²SCAN", "program": "dft", "energy_above_hull_meV_per_atom": 31, "magnetic_order": "ferromagnetic", "kind_of_order_is_decided_in_this_method": false}, "notes_on_the_results": {"notes": ["Relaxing moves the nearest atoms: 7 Fe by between 0.16 Å inwards and 0.10 Å outwards.", "A learned potential (PET-OMat) gave DFT its first guess, and found no other low minimum by pushing the atoms around this vacancy.", "The remaining notes are on the crystal's structure and ground state.", "The crystal's relaxation began in space group P4_2/mnm with 14 atoms in the primitive cell, and didn't keep that symmetry."]}, "run_times": {"this_property": ["The learned potential PET-OMat, relaxations of a supercell with a vacancy (55 atoms, 1 defect position): 54 s on 16 vCPUs (AMD EPYC).", "r²SCAN relaxation in a fixed cell, 2 runs (3×3×3 k-mesh, spin-polarised): 52 s (56 atoms, 4 steps) and 1.7 min (55 atoms, 5 steps) on 16 vCPUs.", "r²SCAN single point, 3 runs (spin-polarised): from 21 s (14 atoms, 864 k-points) to 7.5 min (55 atoms, 6×6×6 k-mesh) on 16 vCPUs, summing to 8.5 min.", "r²SCAN single point (14 atoms, 108 k-points, spin-polarised): 35 s on 4 vCPUs (AMD EPYC).", "Together these used 3.2 vCPU-hours.", "Its runs, timed or not, include those on the perfect crystal, but not any shared ones behind its element's energy."]}}